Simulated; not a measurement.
{"formula": "RbCuCl2F", "space_group": "I4/mcm", "property": "magnetic ordering temperature, exchange couplings and magnons", "method": {"name": "r²SCAN+U (U = 3 eV on Cu) fit to collinear orders' energies, with a classical Monte Carlo", "program": "The DFT code and UppASD 6.0.2", "known_error": "Our tests had too few crystals with such spins to give its error."}, "notes": ["The couplings are from the energies of collinear orders, with the relaxed crystal held. 13 runs were made, in cells of up to 20 atoms. The k-meshes have 27 to 45 points.", "The magnons are from linear spin-wave theory without anisotropy.", "Without a U, this fit gave KCuF₃ five times its measured temperature, so with spins on Cu its temperatures may be far too high.", "The Curie–Weiss temperature is much rougher than an ordering temperature, and can have the wrong sign where couplings compete.", "A coupling's neighbours are the number of such pairs that an atom of its first site has, on average.", "With the same couplings, quantum spins S would have mean-field and Curie–Weiss temperatures (S + 1)/S times as large as these classical ones.", "With a U the couplings and magnons may still be too strong. Classical spins order too low, which can hide that in the temperature.", "The remaining notes are on the crystal's structure and ground state.", "In our tests on five chlorides and bromides, the gap in r²SCAN with a U was up to 1.5 eV too narrow. We have tested no fluoride, whose gap may be several eV too narrow.", "r²SCAN+U can choose the wrong magnetic order, or give one to a crystal that really has none."], "values": {"neel_temperature_K": 106, "mean_field_temperature_K": 318, "curie_weiss_temperature_K": -312, "model_keeps_the_order": true, "magnon_bandwidth_meV": 166, "fastest_magnon_speed_km_per_s": 91, "slowest_magnon_speed_km_per_s": 25, "mean_spins_with_what_they_induce_μB": {"Cu": 1.0}, "chief_couplings": [{"pair": "Cu–Cu", "distance_Å": 3.89, "neighbours": 2, "spins": "opposed", "J_meV": -39.4}, {"pair": "Cu–Cu", "distance_Å": 5.29, "neighbours": 4, "spins": "parallel", "J_meV": 0.8}, {"pair": "Cu–Cu", "distance_Å": 6.56, "neighbours": 4, "spins": "opposed", "J_meV": -0.7}, {"pair": "Cu–Cu", "distance_Å": 7.78, "neighbours": 2, "spins": "parallel", "J_meV": -1.1}]}, "structure": {"cell": {"a": 7.476, "c": 7.777}, "sites": [["Rb", "4a", 0, 0, 0.25], ["Cu", "4d", 0, 0.5, 0], ["Cl", "8h", 0.2131, 0.7131, 0], ["F", "4b", 0, 0.5, 0.25]], "relaxed_in": "r²SCAN+U (U = 3 eV on Cu)", "starting_structure": "a calculated one, made by putting other elements into a structure from the Materials Project or the Crystallography Open Database and relaxing it with the learned potential PET-OMat"}, "ground_state": {"method": "r²SCAN+U", "program": "dft", "energy_above_hull_meV_per_atom": 34, "magnetic_order": "antiferromagnetic"}, "notes_on_the_results": {"notes": ["They are fitted to E = −Σ J e·e over pairs of unit vectors, so a positive J favours parallel spins. There are 6 couplings, out to 7.8 Å, which take in those of longer bonds. Of the couplings, 2 are too small to tell from none, and taken as none. The fit misses the energies by 0.06 meV per spin, where those energies span 82 meV per spin.", "All of one atom's couplings add up to: Cu +82.3 meV. In such a sum each counts as positive where it favours this order. In the model, parallel spins lie 81 meV per spin above this order, with the structure held.", "In the model this order is stable against every small turn, so no spiral, canting or other order lies lower."]}, "run_times": {"this_property": ["r²SCAN+U single point, 10 runs (spin-polarised): from 18 s (10 atoms, 45 k-points) to 66 s (20 atoms, 32 k-points) on 4 vCPUs (Intel Xeon), summing to 5.2 min.", "r²SCAN+U single point, 3 runs (20 atoms, 30 k-points, spin-polarised): 17 to 25 s each on 16 vCPUs (Intel Xeon), summing to 62 s.", "UppASD, classical Heisenberg Monte Carlo temperature scan with the model's ground state and spin waves (4 spins and 24 couplings per cell, supercells of some thousands of spins): 32 s on 16 vCPUs (AMD EPYC).", "Together these used 46 vCPU-minutes."]}}